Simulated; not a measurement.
{"formula": "LiMgPtO4", "space_group": "Imma", "property": "magnetocrystalline anisotropy and orbital moments", "method": {"name": "r²SCAN with spin–orbit coupling, by second variation with a local stand-in for r²SCAN's exchange–correlation kernel in the spins' response", "program": "dft", "known_error": "On 20 ferromagnetic metals in our tests, given their measured structures and orders, it had the measured easy direction for 15 and the anisotropy constant within a factor of two for 10, but another order can reverse its sign."}, "notes": ["These values belong to the calculated collinear order, which may well not be the real one, and another order would have others.", "The finest k-mesh has 2,744 points, with 93 empty bands and a smearing of 0.1 eV.", "An element's sites are numbered as they come in the structure.", "The remaining notes are on the crystal's structure and ground state.", "Without a U, r²SCAN can turn an insulating oxide or halide with moments into a metal.", "r²SCAN can give a metal moments that are too large, or that the real one lacks, and can choose the wrong order."], "caution": "Some of these results are doubtful; see the notes after them.", "structure": {"cell": {"a": 5.96, "b": 6.077, "c": 8.475}, "sites": [["Li", "4e", 0, 0.25, 0.6415], ["Mg", "4c", 0.25, 0.25, 0.25], ["Pt", "4a", 0, 0, 0], ["O", "8h", 0, 0.0191, 0.2299], ["O", "8i", 0.2215, 0.25, 0.003]], "relaxed_in": "r²SCAN", "starting_structure": "a calculated one from the Alexandria database"}, "values": {"anisotropy_constant_MJ_per_m3": null}, "ground_state": {"method": "r²SCAN", "program": "dft", "energy_above_hull_meV_per_atom": 65, "magnetic_order": "ferromagnetic"}, "notes_on_the_results": {"notes": ["None of the figures below is given as a value, since it is an oxide or a halide that comes out as a metal, which is often false and then spoils the anisotropy.", "Spin–orbit coupling is added to the collinear state by second variation. In r²SCAN the spin moments within atomic spheres are Pt 0.29, O1 0.23, O2 0.04 μB. The net spin moment gives μ₀M = 0.15 T.", "The easiest direction comes out as c. Spins along a cost 24.64 meV per magnetic atom more, and along b, the hardest, 24.78. The barrier between the first two is K = 51.44 MJ/m³, to within about 3.75 from the k-points and their smearing.", "Orbital moments within atomic spheres, in second variation, with the spins along c and then along a, and positive where parallel to the atom's spin: Pt 0.270 and 0.030; O1 0.077 and 0.012; O2 0.003 and 0.009 μB.", "The remaining notes are on the crystal's structure and ground state.", "Spin–orbit coupling takes the ground state's density of states at the Fermi level from 0.46 to 0.37 per eV per atom."]}, "run_times": {"this_property": ["r²SCAN single point with force-theorem magnetic anisotropy, 2 runs (14 atoms, 7×7×7 k-mesh, spin-polarised): 25 s and 2.5 min (14×14×14 k-mesh for the non-self-consistent bands) on 16 vCPUs.", "pymatgen, Ewald sums of magnetic dipoles: 1 s on 4 vCPUs (AMD EPYC).", "Together these used 47 vCPU-minutes."]}}